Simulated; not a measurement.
{"title": "The resistivity that dilute In adds to Al3Sc", "method": "Plane-wave PAW DFT in our DFT code, at 570 eV with a Fermi–Dirac smearing of 0.1 eV. In a small cell of 64 sites, r²SCAN relaxed each defect from one or more shaken starts with no symmetry, and the lowest end was searched for lower electronic and magnetic states in each functional but LAK, which is run without spin, and only where r²SCAN finds no moment. A moment that gains under 0.01 eV is dropped. That form, and up to two within 0.2 eV of it, were then relaxed with their symmetry held in a large cell of 216 sites at the crystal's own lattice, which chose between them. The resistivity is that of a lone defect in the infinite metal, to all orders in the large cell's self-consistent potential (on 4×4×4 k-points), and is averaged over its equivalent sites and orientations. One at.% is one defect for each 100 of the crystal's atoms. PBEsol, RPBE and LAK take the same structure, scaled to their own volume of the crystal. It's the cold, dilute limit, with no phonons, clusters or Kondo effect, and with no spin–orbit coupling unless that is named.", "our tests": "In our r²SCAN tests on about ten symmetric defects in six good metals, a denser mesh or a smearing of 0.04 eV changed the resistivity by at most 2%, and a cell of half the size by at most 4% (or 5% for one very weak scatterer). On 28 impurities' places, about twice as many fresh starts of the same kinds found nothing lower by more than about 0.01 eV, but other kinds of start often did. The functionals' spread is no bound on the error. Where H, B, C, N, O, F, P, S, Cl or Ar stands for a host atom, it was also searched from farther off that site. That found a lower form or pair at about one site in five, as their records say. Other guests had that search only in a few roomy hosts. About 600 of the searched sites also had a wider search in VASP, which led to a still lower form or pair at about 4% of them, so some of the rest probably have one too.", "lab check": "This method passed its lab check on elemental metals. The main method differed from the measured residual resistivities of 67 solutes and vacancies, in 12 elemental metals, by 30% on average, where our limit for passing is 35%. The 6 vacancies were off by a factor of 1.6 on average (5 too high), and the 12 solutes in cobalt by a factor of 1.6 on average (11 too low). The worst was a magnetic solute, too low by a factor of 4.9 in r²SCAN, but within a quarter in three other functionals. The main method differed from 6 less certain values, among them Ru's only two, by a factor of 2.3 on average. We found no measurement for Rh, Ir or a compound.", "host": {"formula": "Al3Sc", "structure": "L12", "space group": "Pm-3m (221)", "a, b and c in r²SCAN, Å": [4.087, 4.087, 4.087]}, "defects": [{"defect": "In on the Sc site", "the added resistivity in the dilute limit, in µΩ·cm per at.%, as a mean over directions": {"r²SCAN": 16.3, "PBEsol": 15.6, "RPBE": 14.0, "LAK": 16.0}, "the methods' range, as % of their mean": 15, "that resistivity from the small cell, in r²SCAN": {"relaxed": 16.6, "with the host's atoms left on their sites": 15.9}, "the relaxed defect, in r²SCAN": {"nearest atoms' distances from it, Å (and those of their sites in the perfect crystal)": ["12 Al at 2.91 (2.89)"], "largest move of a host atom, Å": 0.02, "swelling of the crystal at a fixed number of sites, Å³, from the stress": 9.0, "Bader charge, e": -0.38, "host atoms' median Bader charges, e": {"Sc": 1.26, "Al": -0.42}}, "search": {"starts": 1}, "doubts": ["Some of these results are doubtful; see the notes after them."], "notes_on_the_results": {"doubts": ["In r²SCAN it lies 0.5 eV above two separate defects, In on the Al site and Al on the Sc site, so it's probably only metastable against parting into those."]}}, {"defect": "In on the Al site", "the added resistivity in the dilute limit, in µΩ·cm per at.%, as a mean over directions": {"r²SCAN": 0.685, "PBEsol": 0.688, "RPBE": 0.644, "LAK": 0.662}, "the methods' range, as % of their mean": 7, "that resistivity from the small cell, in r²SCAN": {"relaxed": 0.675, "with the host's atoms left on their sites": 0.264}, "the relaxed defect, in r²SCAN": {"nearest atoms' distances from it, Å (and those of their sites in the perfect crystal)": ["4 Sc at 2.93 (2.89)", "8 Al at 2.94 (2.89)"], "largest move of a host atom, Å": 0.06, "swelling of the crystal at a fixed number of sites, Å³, from the stress": 7.2, "Bader charge, e": -1.02, "host atoms' median Bader charges, e": {"Sc": 1.26, "Al": -0.42}}, "search": {"starts": 1}}], "where it sits": {"about": "Each place's energy over the lowest one's, in eV, with any host atom that it replaces returned to the crystal. Vibrations are left out, and this doesn't say how much dissolves. The energies depend on the host's chemical potentials, and are given at the two outer bounds, where one of its own point defects costs nothing. A compound that forms a second phase first can stop an eV or more short of either. A functional is left out if those defects lack it, or if in it they would form by themselves. A place that is lowest at both bounds is lowest at any composition, and otherwise these don't settle it.", "at the bound that is rich in Al": {"on the Sc site": {"r²SCAN": 0.68, "PBEsol": 0.45, "RPBE": 0.49}, "on the Al site": {"r²SCAN": 0.0, "PBEsol": 0.0, "RPBE": 0.0}}, "at the bound that is rich in Sc": {"on the Sc site": {"r²SCAN": 4.14, "PBEsol": 3.83, "RPBE": 3.46}, "on the Al site": {"r²SCAN": 0.0, "PBEsol": 0.0, "RPBE": 0.0}}, "halfway between those": {"on the Sc site": {"r²SCAN": 2.41, "PBEsol": 2.14, "RPBE": 1.97}, "on the Al site": {"r²SCAN": 0.0, "PBEsol": 0.0, "RPBE": 0.0}}}, "series": ["The resistivity of In in place of an atom in conductors for wiring", "The resistivity of foreign atoms on the Sc site of Al3Sc", "The resistivity of foreign atoms on the Al site of Al3Sc"], "structures, in r²SCAN": {"crystal": {"primitive vectors, Å": [[4.0871, 0.0, 0.0], [0.0, 4.0871, 0.0], [0.0, 0.0, 4.0871]], "atoms, Å": ["Sc 0 0 0", "Al 0 2.0435 2.0435", "Al 2.0435 0 2.0435", "Al 2.0435 2.0435 0"], "supercell, in primitive vectors": [[3, 0, 3], [0, 3, 3], [-3, 0, 3]]}, "In on the Sc site": {"place in the crystal, Å": [0.0, 0.0, 0.0], "nearest atoms, from there": ["In 0 0 0", "Al -2.06 -2.06 0", "Al 0 2.06 2.06", "Al 2.06 0 2.06", "Al 2.06 2.06 0", "Al 0 2.06 -2.06", "Al 2.06 0 -2.06", "Al 0 -2.06 -2.06", "Al 0 -2.06 2.06", "Al 2.06 -2.06 0", "Al -2.06 0 -2.06", "Al -2.06 0 2.06", "Al -2.06 2.06 0", "Sc 4.11 0 0", "Sc 0 0 4.11", "Sc 0 0 -4.11", "Sc 0 4.11 0", "Sc 0 -4.11 0", "Sc -4.11 0 0"]}, "In on the Al site": {"place in the crystal, Å": [0.0, 2.044, 2.044], "nearest atoms, from there": ["In 0 0 0", "Sc 0 -2.07 -2.07", "Sc 0 -2.07 2.07", "Sc 0 2.07 2.07", "Sc 0 2.07 -2.07", "Al -2.072 0 2.093", "Al 2.072 -2.093 0", "Al 2.072 0 -2.093", "Al 2.072 0 2.093", "Al 2.072 2.093 0", "Al -2.072 -2.093 0", "Al -2.072 0 -2.093", "Al -2.072 2.093 0", "Al 4.08 0 0", "Al -4.08 0 0", "Al 0 0 4.094", "Al 0 0 -4.094", "Al 0 4.094 0", "Al 0 -4.094 0", "Sc 4.091 -2.047 -2.047", "Sc 4.091 2.047 -2.047", "Sc 4.091 2.047 2.047", "Sc -4.091 -2.047 2.047", "Sc 4.091 -2.047 2.047", "Sc -4.091 -2.047 -2.047", "Sc -4.091 2.047 -2.047", "Sc -4.091 2.047 2.047"]}}, "run_times": ["r²SCAN relaxation of the perfect crystal in our DFT code (4 atoms): 6 s on 8 vCPUs (AMD EPYC).", "r²SCAN relaxations from several starts, without symmetry, in our DFT code, 2 runs (64 atoms): 187 to 314 s each on 16 vCPUs (AMD EPYC 9R45, Intel Xeon).", "r²SCAN search for lower electronic states in our DFT code, 2 runs (64 atoms): 142 to 247 s each on 16 vCPUs (AMD EPYC 9R45, Intel Xeon 6975P-C).", "PBEsol stresses of the perfect crystal, for its volume, in our DFT code (4 atoms): 9 s on 8 vCPUs (AMD EPYC).", "PBEsol search for lower electronic states in our DFT code, 2 runs (64 atoms): 85 to 89 s each on 16 vCPUs (Intel Xeon, Intel Xeon 6975P-C).", "RPBE stresses of the perfect crystal, for its volume, in our DFT code (4 atoms): 8 s on 8 vCPUs (AMD EPYC).", "RPBE search for lower electronic states in our DFT code, 2 runs (64 atoms): 41 to 89 s each on 16 vCPUs (AMD EPYC 9R45, Intel Xeon).", "r²SCAN relaxation in our DFT code, 2 runs (216 atoms): 47 to 117 s each on 16 vCPUs (AMD EPYC, Intel Xeon).", "r²SCAN residual resistivity in our DFT code, 6 runs (64 to 216 atoms): 21 to 1,123 s each on 16 vCPUs (AMD EPYC, AMD EPYC 9755, AMD EPYC 9R45, Intel Xeon).", "PBEsol residual resistivity in our DFT code, 2 runs (216 atoms): 204 to 580 s each on 16 vCPUs (AMD EPYC 9R45, Intel Xeon).", "RPBE residual resistivity in our DFT code, 2 runs (216 atoms): 173 to 180 s each on 16 vCPUs (AMD EPYC, AMD EPYC 9R45).", "LAK stresses of the perfect crystal, for its volume, in our DFT code (4 atoms): 9 s on 8 vCPUs (AMD EPYC).", "LAK residual resistivity in our DFT code, 2 runs (216 atoms): 215 to 707 s each on 16 vCPUs (AMD EPYC, AMD EPYC 9755).", "r²SCAN single point on the perfect supercell in our DFT code, 2 runs (64 to 216 atoms): 6 to 18 s each on 16 vCPUs (AMD EPYC).", "PBEsol single point on the perfect supercell in our DFT code (216 atoms): 18 s on 16 vCPUs (AMD EPYC).", "RPBE single point on the perfect supercell in our DFT code (216 atoms): 18 s on 16 vCPUs (AMD EPYC).", "r²SCAN stresses of the perfect crystal, for its volume, in our DFT code (4 atoms): 10 s on 8 vCPUs (AMD EPYC)."]}